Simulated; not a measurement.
{"material": "Pt₈Al₂₁ with Co on 8 of 16 Pt sites", "family": "alloyed compounds of solder joints and wire bonds", "design": {"compound": "Pt8Al21", "pad_additive": "Co", "pad_percent": 50, "solder_additive": "none", "solder_percent": 20}, "formula": "Pt4Co4Al21", "started_from": "a structure of the plain compound from a list of calculated crystals, which a learned potential may have relaxed", "space_group_of_that_start": "I4_1/a", "method": "r²SCAN, at 0 K, with the cell and atoms relaxed and without spin–orbit coupling. Most runs of bands are", "check_against_measurements": {"summary": "For plain compounds the change of volume passed its check against diffraction, where differences between two missed by 1.6 percentage points (root mean square, 106 crystals), or 2.1 for those of Fe and Co (19). So did an additive's effect on it in alloys without Fe or Co, missing by 0.8 in 10 series. The heat was compared with calorimetry on 52 crystals, and on 11 additions, whose effects it missed by 3.7 kJ for each mole of atoms, against a bar of 2.5, and the energy above rivals is unchecked.", "properties": {"change of volume": {"bar": "missed, with an error in an additive's effect of 1.01 percentage points in alloys with Fe or Co, the only ones that missed, against a bar of 1 and 1.7 for predicting no change", "least_change_taken_as_resolved": "2.2 percentage points"}, "heat of reaction": {"bar": "missed, with an error in a change of 11 kJ for each mole of atoms, against a bar of 8 and 27 for predicting no change", "least_change_taken_as_resolved": "11.1 kJ/mol of atoms"}}}, "warnings": "The compound is in the lowest of the ordered structures that were tried, which isn't always the one that is known, and it may form only when hot or under pressure. Most measured compounds of Cu, Ni, Fe and Co give out more heat than is calculated, so a positive heat needn't mean that one doesn't form. The rivals are the elements and a list of binary compounds, calculated in the same way, with no solid solutions or ternary compounds. Phonons aren't tested.", "volume_change_on_forming_from_the_solid_elements_percent": -4.27, "heat_of_formation_kJ_per_mole_of_atoms": -57.92, "energy_above_its_rivals_kJ_per_mole_of_atoms": 0.71, "rivals_lowest_mixture_by_shares_of_the_atoms": {"Co2Al5": 0.302, "Co2Al9": 0.284, "PtAl2": 0.414}, "largest_move_of_an_atom_on_relaxing_angstrom": 0.16, "largest_strain_of_the_cells_shape_percent": 0.1, "passes_the_test_of_stability": true, "test_of_stability": "On relaxing, no atom moves by over 0.6 Å and the cell's shape strains by at most 12%. The crystal also lies at most 5 kJ for each mole of atoms above its rivals, or, if the compound without additives already lies above its own rivals, at most 5 kJ more than that.", "volume_cubic_angstrom_per_atom": 14.453, "density_g_per_cm3": 6.27, "structure_before_relaxing": {"cell_angstrom": [[-6.3402, 6.3402, 5.2202], [6.3402, -6.3402, 5.2202], [6.3402, 6.3402, -5.2202]], "symbols": ["Al", "Al", "Al", "Al", "Al", "Al", "Al", "Al", "Al", "Al", "Al", "Al", "Al", "Al", "Al", "Al", "Al", "Al", "Al", "Al", "Al", "Al", "Al", "Al", "Al", "Al", "Al", "Al", "Al", "Al", "Al", "Al", "Al", "Al", "Al", "Al", "Al", "Al", "Al", "Al", "Al", "Al", "Pt", "Pt", "Pt", "Pt", "Pt", "Pt", "Pt", "Pt", "Co", "Co", "Co", "Co", "Co", "Co", "Co", "Co"], "fractional_positions": [[0.5, 0.5, 0.0], [0.25, 0.75, 0.5], [0.04709, 0.18975, 0.03484], [0.76226, 0.29709, 0.35734], [0.93975, 0.40492, 0.64266], [0.15492, 0.01226, 0.96516], [0.70291, 0.06025, 0.46516], [0.98774, 0.95291, 0.14266], [0.81025, 0.84508, 0.85734], [0.59508, 0.23774, 0.53484], [0.3025, 0.13729, 0.33762], [0.71488, 0.5525, 0.66521], [0.88729, 0.04967, 0.33479], [0.79967, 0.96488, 0.66238], [0.4475, 0.11271, 0.16238], [0.03512, 0.6975, 0.83479], [0.86271, 0.20033, 0.16521], [0.95033, 0.28512, 0.83762], [0.25749, 0.26498, 0.56954], [0.43795, 0.50749, 0.49252], [0.01498, 0.94543, 0.50748], [0.69543, 0.68795, 0.43046], [0.49251, 0.98502, 0.93046], [0.31205, 0.74251, 0.00748], [0.73502, 0.30457, 0.99252], [0.05457, 0.56205, 0.06954], [0.26307, 0.49053, 0.79082], [0.22225, 0.51307, 0.27255], [0.24053, 0.9497, 0.72745], [0.6997, 0.47225, 0.20918], [0.48693, 0.75947, 0.70918], [0.52775, 0.73693, 0.22745], [0.50947, 0.3003, 0.77255], [0.0503, 0.77775, 0.29082], [0.17991, 0.2004, 0.83276], [0.09715, 0.42991, 0.47951], [0.9504, 0.61764, 0.52049], [0.36764, 0.34715, 0.16724], [0.57009, 0.0496, 0.66724], [0.65285, 0.82009, 0.02049], [0.7996, 0.63236, 0.97951], [0.38236, 0.90285, 0.33276], [0.31044, 0.03321, 0.5343], [0.52613, 0.56044, 0.77723], [0.78321, 0.7489, 0.22277], [0.4989, 0.77613, 0.4657], [0.43956, 0.21679, 0.9657], [0.22387, 0.68956, 0.72277], [0.96679, 0.5011, 0.27723], [0.2511, 0.47387, 0.0343], [0.6066, 0.99342, 0.18869], [0.16791, 0.8566, 0.11319], [0.74342, 0.05473, 0.88681], [0.80473, 0.41791, 0.81131], [0.1434, 0.25658, 0.31131], [0.58209, 0.3934, 0.38682], [0.00658, 0.19527, 0.61319], [0.94527, 0.83209, 0.68869]]}, "structure_after_relaxing": {"cell_angstrom": [[-6.3354, 6.3354, 5.2212], [6.3354, -6.3354, 5.2212], [6.3354, 6.3354, -5.2212]], "symbols": ["Al", "Al", "Al", "Al", "Al", "Al", "Al", "Al", "Al", "Al", "Al", "Al", "Al", "Al", "Al", "Al", "Al", "Al", "Al", "Al", "Al", "Al", "Al", "Al", "Al", "Al", "Al", "Al", "Al", "Al", "Al", "Al", "Al", "Al", "Al", "Al", "Al", "Al", "Al", "Al", "Al", "Al", "Pt", "Pt", "Pt", "Pt", "Pt", "Pt", "Pt", "Pt", "Co", "Co", "Co", "Co", "Co", "Co", "Co", "Co"], "fractional_positions": [[0.5, 0.5, 0.0], [0.25, 0.75, 0.5], [0.03546, 0.18557, 0.03595], [0.74951, 0.28546, 0.3499], [0.93557, 0.39961, 0.6501], [0.14961, -0.00049, 0.96405], [0.71454, 0.06443, 0.46405], [1.00049, 0.96454, 0.1501], [0.81443, 0.85039, 0.8499], [0.60039, 0.25049, 0.53595], [0.309, 0.15092, 0.33738], [0.72162, 0.559, 0.65808], [0.90092, 0.06353, 0.34192], [0.81353, 0.97162, 0.66262], [0.441, 0.09908, 0.16262], [0.02838, 0.691, 0.84192], [0.84908, 0.18647, 0.15808], [0.93647, 0.27838, 0.83738], [0.24297, 0.25879, 0.56161], [0.43136, 0.49297, 0.48418], [0.00879, 0.94718, 0.51582], [0.69718, 0.68136, 0.43839], [0.50703, 0.99121, 0.93839], [0.31864, 0.75703, 0.01582], [0.74121, 0.30282, 0.98418], [0.05282, 0.56864, 0.06161], [0.25766, 0.4833, 0.787], [0.22066, 0.50766, 0.27436], [0.2333, 0.9463, 0.72564], [0.6963, 0.47066, 0.213], [0.49234, 0.7667, 0.713], [0.52934, 0.74234, 0.22564], [0.5167, 0.3037, 0.77436], [0.0537, 0.77934, 0.287], [0.16259, 0.1833, 0.81892], [0.09367, 0.41259, 0.47928], [0.9333, 0.61439, 0.52072], [0.36439, 0.34367, 0.18108], [0.58741, 0.0667, 0.68108], [0.65633, 0.83741, 0.02072], [0.8167, 0.63561, 0.97928], [0.38561, 0.90633, 0.31892], [0.31443, 0.0345, 0.53148], [0.53295, 0.56443, 0.77993], [0.7845, 0.75303, 0.22007], [0.50303, 0.78295, 0.46852], [0.43557, 0.2155, 0.96852], [0.21705, 0.68557, 0.72007], [0.9655, 0.49697, 0.27993], [0.24697, 0.46705, 0.03148], [0.60469, 0.98995, 0.19261], [0.16208, 0.85469, 0.11474], [0.73995, 0.04734, 0.88526], [0.79734, 0.41208, 0.80739], [0.14531, 0.26005, 0.30739], [0.58792, 0.39531, 0.38526], [0.01005, 0.20266, 0.61474], [0.95266, 0.83792, 0.69261]]}, "unchecked_band_gap_on_the_k_mesh_eV_negative_for_an_overlap": {"r²SCAN": -0.3, "HSE06 (r²SCAN's plus their difference on a coarser mesh)": -0.32}, "additives_sites": "One ordered arrangement, the lowest that the learned potential PET-MAD found on relaxing candidates. It also gave the starting volume.", "unused_percentage": "Where the design's additive is \"none\", nothing is added, and the percentage beside it has no effect.", "run_times": ["search of arrangements with the learned potential PET-MAD (58 atoms): 345 s on 16 vCPUs (AMD EPYC).", "r²SCAN relaxation of the cell (58 atoms): 367 s on 60 vCPUs (AMD EPYC).", "r²SCAN relaxation of the cell (58 atoms): 516 s on 16 vCPUs (Intel Xeon).", "r²SCAN bands in the DFT code, 2 runs (58 atoms): 17 to 48 s each on 16 vCPUs (AMD EPYC).", "HSE06 bands in the DFT code (58 atoms): 479 s on 60 vCPUs (AMD EPYC)."]}